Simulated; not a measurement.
{"property": "migration barrier of a dopant or an impurity", "host": "GaP", "host_structure": "zinc-blende", "guest": "Hf", "defect": "interstitial Hf", "charge": 4, "unpaired_electrons": 0, "choice_of_charge": "A rough first look in r²SCAN tried the charges +4, +3, +2, +1 and 0. This one was taken as the lowest of those over part of the gap. It needn't be the stable one at a given Fermi level.", "definition": "The highest point of the lowest path that was found on which the guest can travel without end in at least one direction, counted from the defect's lowest form (a form is a relaxed local minimum), at a fixed charge and spin. As for diffusion in equilibrium, the path needn't pass through that form, though a guest that starts there has to get out of it first. The guest may take a host atom's site while that atom stays beside it (within 3.3 Å for the lowest form, unless the path has a lower one, and about 4.7 Å on the way, or 0.3 Å more in the larger cell). It leaves out the energy to form the defect, and any trapping at others.", "method": "Plane-wave PAW DFT in our DFT code, on the host's r²SCAN lattice, with the supercell fixed and all atoms free. Forms were relaxed from many starts and joined by climbing-image elastic bands, in r²SCAN at 420 eV, in 64 sites with 2×2×2 k-points. The search then went on from its low forms and hops in 216 sites with one mean-value k-point. In all it took 64 relaxations and 38 bands in r²SCAN. r²SCAN's barrier is from single points on the deciding structures, at 520 eV with 2×2×2 k-points. HSE06's adds to each of those the change from r²SCAN to HSE06 in the 64-site cell, where both relaxed the forms and the bands. HSE06 had no search of its own. The barrier has no spin polarisation. Single points at 420 eV, with the searches' k-points, then tested the lowest form and the highest saddle against r²SCAN's triplet and, if that lay under 2.5 eV above, against a start with opposite spins. Warnings about magnetism can come from those. A charged cell has a uniform background, and no correction, which would nearly cancel in a barrier. There is no zero-point, thermal, spin–orbit or added dispersion term.", "known_errors": "Against measured barriers of interstitials, r²SCAN missed 13 in covalent semiconductors, mostly silicon, by 0.11 eV on average (at worst 0.75 too low); 5 of H, Li and He in TiO₂, SnO₂ and In₂O₃ by 0.42 eV on average (at worst 1.15 too low); and 10 loosely measured ones, most in nitrides, by 0.43 eV on average (at worst 1.15 too low). HSE06 did about as well. None was of a halogen or in HfO₂, ZrO₂ or Al₂O₃, and a measured barrier can include trapping or be along a harder direction. The search can miss a lower form or path. A second one, with other random starts and twice the effort, moved 3 of 97 barriers by over 0.1 eV. VASP, on the same structures, came within 0.02 eV of 18 r²SCAN barriers of closed-shell defects in hosts with a gap, on average, and 0.11 at worst.", "migration_barrier_eV": {"r2SCAN": 2.31, "HSE06": 2.4}, "r2SCAN_barrier_is_for_travel": "in all three dimensions", "directions": {"about": "These are r²SCAN's as relaxed, and those by extent count from form A. Directions and planes are in the conventional cell, and stand for their equivalents, which together may span more dimensions than one path does. All but the lowest had a lighter search, and so are upper bounds.", "r2SCAN_barriers_by_extent_of_travel_eV": {"in all three dimensions": 2.33}}, "path": {"about": "Structures and energies here are r²SCAN's as relaxed, before the final single points, and energies count from form A. A letter stands for all of a form's copies by symmetry, and a hop may be taken either way. Up to five of the lowest forms are listed, with those on the path. Other atoms than those named may lie well off their sites.", "forms": {"A": {"r2SCAN_energy_eV": 0.0, "is": "Hf between the sites. Nearest to the guest are 4 P at 2.43 to 2.44 Å and 6 Ga at 2.96 Å."}, "B": {"r2SCAN_energy_eV": 0.67, "is": "Hf between the sites. Nearest to the guest are 4 Ga at 2.68 to 2.69 Å and 6 P at 2.70 to 2.73 Å."}, "C": {"r2SCAN_energy_eV": 1.73, "is": "Hf on a site of Ga, with a displaced Ga atom 3.0 Å from it. Nearest to the guest are 4 P at 2.46 to 2.52 Å and 1 Ga at 2.95 Å."}, "D": {"r2SCAN_energy_eV": 2.24, "is": "Hf on a site of Ga, with a displaced Ga atom 2.7 Å from it. Nearest to the guest are 4 P at 2.50 to 2.53 Å and 1 Ga at 2.67 Å."}}, "hops": [{"hop": 1, "between": ["A", "B"], "largest_moves": "Hf by 2.4 Å", "r2SCAN_energies_along_it_eV": [0.0, 0.55, 2.33, 1.61, 0.82, 0.67], "is_the_highest": true}], "a_sequence_of_hops_that_repeats": [1, 1], "at_the_highest_saddle": "Nearest to the guest are 3 P at 2.43 Å and 3 Ga at 2.71 Å."}, "r2SCAN_as_relaxed_by_sites_in_the_supercell_eV": {"64": 2.35, "216": 2.33, "64, for the larger cell's form and saddle": 2.35}, "structures": {"about": "The cells are the host's r²SCAN ones. The atoms are those within 4.5 Å of the guest, in Å from it, as r²SCAN relaxed them. The saddle needn't lie beside the lowest form.", "space_group": "F-43m (216)", "conventional_cell_ang": [[5.451, 0.0, 0.0], [0.0, 5.451, 0.0], [0.0, 0.0, 5.451]], "supercell_ang": [[0.0, -16.353, 0.0], [-16.353, 0.0, 0.0], [0.0, 0.0, -16.353]], "lowest_form": ["Hf 0.00 0.00 0.00", "P 1.40 -1.40 -1.40", "P -1.40 -1.40 1.40", "P 1.40 1.41 1.40", "P -1.41 1.41 -1.41", "Ga 0.00 0.00 -2.96", "Ga -2.96 0.00 0.00", "Ga 2.96 0.00 0.00", "Ga 0.00 2.96 0.00", "Ga 0.00 -2.96 0.00", "Ga 0.00 0.00 2.96"], "highest_saddle": ["Hf 0.00 0.00 0.00", "P -0.77 -2.17 0.77", "P 2.17 0.77 0.77", "P -0.78 0.78 -2.17", "Ga -2.48 -0.77 -0.78", "Ga 0.77 2.48 -0.78", "Ga 0.78 -0.78 2.48", "P 1.95 -1.95 -1.96", "Ga -2.07 2.07 2.06", "Ga 0.67 -0.67 -3.47", "Ga 0.67 -3.47 -0.67", "Ga 3.47 -0.67 -0.67", "P -0.71 0.71 3.46", "P -3.47 0.71 0.70", "P -0.71 3.47 0.70"]}, "warnings_in_any_run_including_those_set_aside": {"cutoff_below_recommended": "The cutoff of 420 eV is below the recommended 500 eV.", "changed_orbitals": "An atom's p, d or f electrons moved to other orbitals or atoms between two SCF runs.", "neb_electronic_states": "The barrier may be based on energies from two different electronic states.", "neb_end_point": "The last end point has a residual force of 0.0578 eV/Å, so the barrier from this end point is underestimated.", "lost_moment": "An atom or the cell lost its initial magnetic moment."}, "run_times": ["a first look at one charge, with several r²SCAN relaxations side by side, in our DFT code (65 atoms): 536 s on 16 vCPUs (AMD EPYC).", "a stretch of the search, which is many r²SCAN relaxations and elastic bands, in our DFT code, 3 runs (65 to 217 atoms): 1,865 to 6,832 s each on 16 vCPUs (AMD EPYC).", "r²SCAN single point, in our DFT code, 2 runs (65 atoms): 55 to 63 s each on 16 vCPUs (AMD EPYC).", "r²SCAN single point, at the higher cutoff and on the finer mesh, in our DFT code, 3 runs (217 atoms): 209 to 346 s each on 16 vCPUs (AMD EPYC).", "relaxations in r²SCAN and then in HSE06, in our DFT code (65 atoms): 195 s on 16 vCPUs (AMD EPYC).", "elastic bands in r²SCAN and then in HSE06, with their ends' relaxations, in our DFT code, 2 runs (65 atoms): 1,000 to 1,100 s each on 16 vCPUs (AMD EPYC).", "HSE06 single point, in our DFT code (65 atoms): 123 s on 16 vCPUs (AMD EPYC).", "r²SCAN single points that test a closed shell against spin-polarised states, in our DFT code (217 atoms): 727 s on 16 vCPUs (AMD EPYC).", "r²SCAN and HSE06 single points that test a closed shell against spin-polarised states, in our DFT code, 2 runs (65 atoms): 906 to 1,061 s each on 16 vCPUs (AMD EPYC)."]}